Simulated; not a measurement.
{"formula": "LuPu2O4", "space_group": "Fd-3m", "property": "plasma frequency and Fermi velocity", "method": {"name": "r²SCAN+U (U = 1 eV on Pu)", "program": "The DFT code and BoltzTraP2 26.3.1", "known_error": "In our tests on 28 metals, its plasma frequencies missed the measured ones by 13% in the median and were mostly too high, most of all in the magnets Fe and FeSn, at 1.7 and 2.6 times the measured."}, "notes": ["BoltzTraP2 interpolated the bands from 369 irreducible k-points. The sums over the Fermi surface are at 300 K, without spin–orbit coupling, averaged over magnetic domains. The plasma frequency is Drude's, unscreened. All electrons are taken to have one mean free path λ, which isn't calculated. Correlations that make electrons heavier are left out.", "In reality an actinide's 5f bands are much changed by spin–orbit coupling and by correlation, which are left out, so these figures are only a rough guide wherever those bands reach the Fermi level.", "These figures depend on the U, and this method can leave a real Mott insulator metallic.", "These are the figures of the magnetic order that is given, and can change much with that order.", "The remaining notes are on the crystal's structure and ground state.", "The ground state's moments on plutonium are the spins alone, without the orbital moments that spin–orbit coupling brings. The real moments on plutonium, and their order, may be quite different, and in many such metals they vanish.", "An order of f orbitals can distort a crystal far more here than it really does.", "r²SCAN+U can choose the wrong magnetic order, or give one to a crystal that really has none."], "caution": "Some of these results are doubtful; see the notes after them.", "values": {"plasma_frequency_eV": 0.35, "rms_fermi_velocity_1e5_m_per_s": 1.35, "resistivity_times_mean_free_path_1e-16_ohm_m2": 747, "spin_polarisation_of_current_percent": 100}, "structure": {"origin_choice": 2, "cell": {"a": 9.782}, "sites": [["Lu", "8a", 0.125, 0.125, 0.125], ["Pu", "16d", 0.5, 0.5, 0.5], ["O", "32e", 0.2495, 0.2495, 0.2495]], "relaxed_in": "r²SCAN+U (U = 1 eV on Pu)", "starting_structure": "a calculated one from the Open Quantum Materials Database"}, "ground_state": {"method": "r²SCAN+U", "program": "dft", "energy_above_hull_meV_per_atom": 204, "magnetic_order": "ferromagnetic"}, "notes_on_the_results": {"notes": ["The mean plasma frequency is 0.35 eV for the majority spin and 0.00 eV for the minority spin, which add in squares. In these sums the two spins have 0.04 and 0.00 states per eV and atom. With one relaxation time, the current's spin polarisation is 100%, in favour of the majority spin.", "In this method it has few carriers, whose number rests on a slight overlap of the bands, so these figures are only rough.", "The remaining notes are on the crystal's structure and ground state.", "The lowest calculated mixture of competing phases rests on the fitted energy of Pu, with which that metal's compounds can be off by 1 eV for each of its atoms. Alloys and other metal-rich compounds of Pu are left out in r²SCAN+U, and one of them might lower the mixture.", "An order of the f orbitals strains the crystal by up to 1.3% and shifts atoms by up to 0.03 Å, which is averaged out in the structure that is given.", "The crystal comes out as a metal with its U, which suits insulators: a U favours moments, and an order of charges or orbitals that would open a gap can be missed.", "Spin–orbit coupling takes the ground state's density of states at the Fermi level from 0.05 to 0.09 per eV per atom."]}, "run_times": {"this_property": ["r²SCAN+U single point with band energies, 6 runs (14 atoms, 384 k-points, spin-polarised): from 1.8 min (bands at 58 k-points) to 4.1 min (bands at 320 k-points) on 16 vCPUs (Intel Xeon), summing to 19 min.", "BoltzTraP2, band interpolation and Boltzmann transport, 3 runs (14 atoms, 6 bands): from 3 s (58 irreducible k-points) to 4 s (171 irreducible k-points) on 4 vCPUs, summing to 10 s.", "Together these used 5.0 vCPU-hours."]}}